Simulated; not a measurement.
{"material": "amorphous Hf₄₄Si₃₅Al₂₁ oxide", "nominal_atomic_percent": {"Al": 7.25, "Hf": 15.2, "O": 65.46, "Si": 12.09}, "how_its_cells_were_made": "The learned potential PET-MAD-S 1.6 cooled 6 melts of about 99 atoms (starting temperature 4300 to 4500 K) at 95 to 99 K/ps, with its pressure corrected to DFT's, to 45% of their starting temperature, and then to 300 K in a few ps. VASP, in r²SCAN+rVV10 without spin, then relaxed each glass's atoms and volume at 0 K. Springs kept the hot anions from pairing. So fast a quench leaves more disorder than a real glass has, and the composition may really crystallise or unmix.", "cells": 6, "density": {"method": "The volume that VASP's r²SCAN+rVV10 gave after the learned potential's quench.", "known_error": "It was 4% from the measured density (root mean square) in 45 oxide glasses and dense films.", "g_per_cm3": 5.61}, "thermal_conductivity": {"method": "Calculated by the harmonic theory of Allen and Feldman, in r²SCAN+rVV10 without spin, by our plane-wave PAW DFT code. That relaxed each cell's atoms again at its volume, to 0.003 eV/Å, and found its force constants by perturbation theory, at 500 eV and Γ. They were interpolated to 4×4×4 wavevectors, with the long-ranged forces of the Born charges. A mode's diffusivity sums its couplings to the others by the heat flux, and we gave that sum's delta function a Gaussian's standard deviation of 1.3 to 1.4 meV, which is four spacings of the lower half of the modes. The modes have Bose–Einstein statistics, and the structure is frozen at every temperature. Anharmonicity, the long free paths of sound waves, any electrons' heat and a film's interfaces are left out.", "known_error": "It usually reads low, and it failed its check on films. For about 55 bulk oxide glasses at room temperature, it gave a median 0.8 of the measured value, and 0.65 to 1.1 for eight in ten. About a quarter of those were measured as diffusivities, which we multiplied by our own heat capacities. For 19 oxide and nitride films the median was 0.8 too, but that range was 0.5 to 1.6, and it predicted the changes between one laboratory's films no better than assuming none. In–Zn and In–Ga–Zn oxides read 0.45 to 0.75, and no oxide of Hf or Zr could be checked. Other temperatures are nearly unchecked, and the cold values can be much lower still, as Si₃N₄'s was at 100 K.", "numerical_tests": "In tests on three to fourteen oxide cells each, other k-points, a higher cutoff or HSE06 moved the value at 300 K by under 2%. Twice the atoms moved Al₂O₃'s by 2%, and SiO₂'s by −1 ± 8%. VASP's force constants, with our own sum, agreed within 3% in two cells.", "at_300_k_w_per_m_k": 0.694, "its_standard_error_over_the_cells": 0.01, "by_cell_at_300_k_w_per_m_k": {"1": 0.71, "2": 0.651, "3": 0.685, "4": 0.712, "5": 0.716, "6": 0.693}, "thermal_diffusivity_at_300_k_mm2_per_s": 0.315, "by_temperature_w_per_m_k": {"100 K": 0.331, "150 K": 0.462, "200 K": 0.562, "250 K": 0.638, "300 K": 0.694, "400 K": 0.771, "500 K": 0.817, "600 K": 0.846}}, "minimum_thermal_conductivity": {"method": "Cahill and Pohl's formula, for comparison, with the speeds of sound from Voigt's averages of VASP's r²SCAN+rVV10 elastic constants. For those a learned potential proposed how the ions follow a strain.", "known_error": "For about 75 oxides and nitrides, the value at 300 K was a median 1.0 times the measured one, and 0.7 to 1.6 for eight in ten. Such cells' Young's moduli average about a fifth under the measured ones, so the speeds are probably a tenth low.", "longitudinal_and_transverse_speeds_km_per_s": [5.15, 2.78], "at_300_k_w_per_m_k": 0.97, "at_high_temperature_w_per_m_k": 1.1}, "thermodynamics": {"method": "Our harmonic sums over the same r²SCAN+rVV10 modes of our DFT code, at constant volume.", "known_error": "They weren't checked against measurements. They leave out anharmonicity, expansion, the glass transition and the configurational entropy.", "heat_capacity_j_per_g_k": {"100 K": 0.149, "150 K": 0.23, "200 K": 0.297, "250 K": 0.351, "300 K": 0.393, "400 K": 0.453, "500 K": 0.49, "600 K": 0.514}, "vibrational_entropy_at_300_k_j_per_k_and_mole_of_atoms": 16.8, "zero_point_energy_mev_per_atom": 85.1}, "vibrations": {"method": "Our sums over the same harmonic r²SCAN+rVV10 modes and Allen–Feldman diffusivities of our DFT code, with the cells pooled. A participation ratio is 1 where all atoms share a mode's energy equally.", "known_error": "They weren't checked against measurements. In four cells of various glasses, VASP's wavenumbers agreed within about 5 cm⁻¹ (root mean square). So small a cell describes the lowest band poorly, and overstates a localised mode's participation ratio.", "columns": ["per cent of the modes", "their mean diffusivity in mm²/s", "per cent of the conductivity at 300 K", "their mean participation ratio at Γ", "per cent of the infrared intensity at Γ, by the Born charges of every cell"], "by_wavenumber_per_cm": {"0 to 100": [7.3, 0.572, 19.6, 0.18, 0.5], "100 to 200": [14.8, 0.363, 24.2, 0.3, 2.9], "200 to 300": [13.9, 0.303, 17.6, 0.4, 7.0], "300 to 400": [13.1, 0.273, 13.4, 0.39, 10.0], "400 to 500": [12.1, 0.256, 10.0, 0.35, 13.0], "500 to 600": [10.3, 0.232, 6.5, 0.31, 12.4], "600 to 700": [7.3, 0.232, 3.8, 0.24, 10.4], "700 to 800": [5.8, 0.221, 2.3, 0.19, 9.6], "800 to 900": [5.0, 0.146, 1.0, 0.12, 9.4], "900 to 1000": [5.0, 0.168, 0.9, 0.12, 12.0], "1000 to 1100": [4.0, 0.189, 0.6, 0.1, 8.8], "1100 to 1200": [1.5, 0.171, 0.2, 0.05, 3.9]}}, "dielectric_response": {"method": "Perturbation theory in r²SCAN+rVV10 by our DFT code, on a shifted 2×2×2 mesh, with the ions' part from the harmonic modes at Γ. One soft mode can dominate that part in a cell, so these are medians over every cell.", "known_error": "These weren't themselves checked against measurements. In 356 oxide cells both constants were a median 2% above those of a method in VASP, whose static constant erred by about 25% against measured oxides. That one was 1.6 to 1.8 times too high for five of nine films with much La or Zr, and only 0.4 to 0.6 of the four highest measured constants, those of Nb₂O₅, SrTa₂O₆, LaLuO₃ and a bismuth borate.", "electronic_dielectric_constant": 3.17, "static_dielectric_constant": 10.4, "mean_born_charges_e": {"Al": 2.92, "Hf": 4.61, "O": -2.03, "Si": 3.43}}, "run_times": ["r²SCAN+rVV10 relaxation, perturbation theory with a field and Allen–Feldman sums in our DFT code, 6 runs (96 to 101 atoms): 536 to 630 s each on 16 vCPUs (AMD EPYC)."]}